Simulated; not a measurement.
{"formula": "ScInO3", "space_group": "R-3", "property": "band gap", "method": {"name": "HSE06, without phonons or spin–orbit coupling, but for the values that name the coupling", "program": "dft"}, "notes": ["HSE06's band edges were sought on its k-mesh, at points where the ground state's bands lie at or near their edges, and where its own levels pointed to a narrower gap. So a place that symmetry doesn't fix is usually taken from those bands, and is only rough.", "Coordinates of k are in the reciprocal axes of the conventional cell."], "structure": {"cell": {"a": 5.418, "c": 14.41}, "sites": [["Sc", "6c", 0, 0, 0.1455], ["In", "6c", 0, 0, 0.3579], ["O", "18f", 0.0083, 0.3029, 0.7519]], "relaxed_in": "r²SCAN", "starting_structure": "a calculated one from the Open Quantum Materials Database"}, "values": {"band_gap_eV": 4.88, "gap_type": "indirect", "valence_top_at": "near k = (0.51, −0.39, 0.09)", "conduction_bottom_at": "Γ", "least_direct_gap_eV": 5.08, "least_direct_gap_at": "near k = (0.03, 0.01, 0.07)", "band_gap_with_spin_orbit_eV": 4.88}, "ground_state": {"method": "r²SCAN", "program": "dft", "energy_above_hull_meV_per_atom": 37, "band_gap_eV": 3.9, "magnetic_order": "none"}, "notes_on_the_results": {"notes": ["Spin–orbit coupling doesn't change the gap in r²SCAN on this structure, and so is taken not to change HSE06's."], "on_the_method": {"known_error": "In our tests on crystals other than halides to which it gave 4 to 6 eV, HSE06 missed 14 measured band gaps by 0.4 eV on average, nearly always too narrow, and 28 edges of absorption by as much, either way."}}, "run_times": {"this_property": ["HSE06 single point with band energies (10 atoms, 50 k-points, bands at 2 k-points): 18 s on 16 vCPUs (AMD EPYC).", "r²SCAN+SOC single point with band energies (10 atoms, 98 k-points, with a search for the band edges): 48 s on 16 vCPUs (AMD EPYC).", "Together these used 18 vCPU-minutes.", "Of these, the runs added for a study of the band edges with spin–orbit coupling used 13 vCPU-minutes."]}}